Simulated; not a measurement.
{"formula": "ThRhSb", "space_group": "F-43m", "property": "spin–orbit splittings at the band edges", "method": {"name": "r²SCAN with spin–orbit coupling", "program": "dft", "known_error": "In our tests on 11 semiconductors with no atom heavier than tellurium, r²SCAN's split-off energies were typically 5% under the measured ones (in Carrier and Wei, arXiv:cond-mat/0403409), while its gaps are usually too narrow, and its spin splittings have had only one test against measurement (Sakano et al., arXiv:1205.3005)."}, "notes": ["The bands, and so the gap, were made self-consistent with spin–orbit coupling, with no atom moved.", "Coordinates of k are in the reciprocal axes of the conventional cell.", "The remaining notes are on the crystal's structure and ground state.", "Without spin–orbit coupling, a narrow gap in r²SCAN+rVV10 of a compound of Sb, Te, Hg or Tl can be too wide as well as too narrow."], "values": {"r²SCAN_gap_without_the_coupling_eV": 0.92, "r²SCAN_gap_with_the_coupling_eV": 0.9, "valence_top_at": "near k = (0.01, 0.01, 0.01)", "conduction_bottom_at": "near k = (0.48, 0, 0)", "valence_split_off_energy_eV": 0.087, "valence_spin_splitting_meV": 8, "conduction_spin_splitting_meV": 0}, "structure": {"cell": {"a": 6.679}, "sites": [["Th", "4a", 0, 0, 0], ["Rh", "4c", 0.25, 0.25, 0.25], ["Sb", "4b", 0.5, 0.5, 0.5]], "relaxed_in": "r²SCAN+rVV10", "starting_structure": "a calculated one from the Materials Project"}, "ground_state": {"method": "r²SCAN+rVV10", "program": "dft", "energy_above_hull_meV_per_atom": 0, "magnetic_order": "none"}, "notes_on_the_results": {"notes": ["Without the coupling, the valence edge at Γ is a threefold level. With it, the edge there is fourfold, counting spins, and a twofold level lies 87 meV lower, which is the split-off energy.", "Without the coupling, the conduction edge isn't a threefold level that lies clear of the other bands, so it gets no split-off energy.", "Spins at the valence edge: the band's two branches lie 7.8 meV apart. The edge lies 0.017 Å⁻¹ from Γ, where time reversal makes them meet, and 2.1 meV higher than the band there. At Γ the level is fourfold, or nearly, so no one linear coefficient describes it. In the directions that were tried, a step of 0.004 Å⁻¹ parts the two levels nearest the gap as an α of up to 0.11 eV Å would, which doesn't count.", "Spins at the conduction edge: the band's two branches lie within 1 meV of each other. The edge is a valley away from the k-points at which time reversal makes them meet, so it has no linear coefficient. Of such points the band comes nearest to the edge at X, 277 meV higher, near which its branches part by 2αk, with α of 0.08 eV Å across [1 0 0] and next to nothing along it."]}, "run_times": {"this_property": ["r²SCAN single point, 2 runs (3 atoms): 4 s (5×5×5 k-mesh) and 6 s (8×8×8 k-mesh) on 4 vCPUs (AMD EPYC).", "r²SCAN single point with band energies, 2 runs (3 atoms, 7×7×7 k-mesh): 6 s (bands at 8 k-points) and 7 s (bands at 72 k-points) on 4 vCPUs (AMD EPYC).", "r²SCAN+SOC single point with band energies (3 atoms, 6×6×6 k-mesh, with a search for the band edges over many further k-points): 15 s on 4 vCPUs (AMD EPYC).", "Together these used 2.5 vCPU-minutes."]}}